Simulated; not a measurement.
{"formula": "MnRu", "space_group": "Pnma", "property": "relaxed structure and formation energy", "method": {"name": "r²SCAN", "program": "dft", "known_error": "On magnetic metals in our tests, it missed measured formation enthalpies by 0.08 eV per atom and volumes by 2% on average. Its competing phases and elements may have used any of our builds. Put on one zero, their energies agreed within 0.13 meV per atom in nine of ten, but about one magnetic run in fifty ended in another state."}, "notes": ["A learned potential took the relaxation's first steps, and DFT finished it. No distortion of lower symmetry was looked for, except any that an order of spins or orbitals brings, so the crystal may be unstable against one.", "The hull is built from a list of measured and predicted phases of these elements, in the same method. Most of those were relaxed by a learned potential and then loosely by DFT, which in a few left the potential's cell as it was.", "In our tests the cohesive energies of 22 transition metals missed by 0.4 eV per atom on average, and a compound carries its elements' errors in proportion.", "The states at the Fermi level are averaged over about 0.1 eV.", "The formation energy is relative to antiferromagnetic δ-Mn (lower in r²SCAN than its usual form) and hcp Ru.", "r²SCAN can give a metal moments that are too large, or that the real one lacks, and can choose the wrong order.", "r²SCAN's large moments on Mn made several metals' volumes over 5% too large in our tests."], "values": {"formation_energy_eV_per_atom": -0.073, "energy_above_hull_meV_per_atom": 49, "cohesive_energy_eV_per_atom": 4.84, "band_gap_eV": 0.0, "states_at_fermi_level_per_eV_per_atom": 0.95, "unenhanced_sommerfeld_coefficient_mJ_per_K2_per_mol_of_atoms": 2.25, "density_g_per_cm3": 9.62, "volume_Å3_per_atom": 13.46, "magnetic_order": "antiferromagnetic", "kind_of_order_is_decided_in_this_method": true, "net_moment_μB_per_formula_unit": 0.0, "dimensions_of_bonding": 3, "is_polar": false, "nearest_neighbours_Å": {"Mn–Ru": 2.63}, "neighbours": {"Mn": "8 Ru at 2.63 to 2.73 Å and 4 Mn (2 at 2.68 and 2 at 2.69 Å) [anticuboctahedron]", "Ru": "8 Mn at 2.63 to 2.73 Å and 4 Ru (2 at 2.63 and 2 at 2.71 Å) [anticuboctahedron]"}, "lowest_mixture_of_other_formulas": [{"formula": "Mn3Ru", "space_group": "P4/mmm", "share_of_atoms": 0.667, "formation_energy_eV_per_atom": -0.151, "structure_is_from": "our own calculations"}, {"formula": "Ru", "share_of_atoms": 0.333}], "energy_above_that_mixture_meV_per_atom": 28}, "structure": {"cell": {"a": 4.689, "b": 4.321, "c": 5.315}, "sites": [["Mn", "4c", 0.0894, 0.25, 0.1279], ["Ru", "4c", 0.0813, 0.25, 0.622]], "relaxed_in": "r²SCAN", "before_relaxation": {"source": "a calculated one from the Alexandria database", "space_group": "Pnma", "cell": {"a": 4.58, "b": 4.134, "c": 5.239}, "sites": [["Mn", "4c", 0.079, 0.25, 0.1226], ["Ru", "4c", 0.0919, 0.25, 0.6272]]}}, "notes_on_the_results": {"notes": ["The crystal lies 49 meV per atom above another structure of this formula, one built by analogy in space group Pm-3m. That structure has a formation energy of −0.122 eV per atom and 13.4 Å³ per atom, and is listed with 2 atoms in its primitive cell. On its own mesh of k-points, that structure's gap is zero in r²SCAN."]}, "run_times": {"relaxation_and_ground_state": ["The learned potential PET-OMat, first guess at the structure, which DFT may not use (8 atoms): 12 s on 4 vCPUs (Intel Xeon).", "r²SCAN single point, 2 runs (8 atoms, spin-polarised): 27 s (96 k-points) and 90 s (420 k-points, light settings) on 4 vCPUs (Intel Xeon).", "r²SCAN relaxation, 4 runs (spin-polarised): from 8 s (8 atoms, 360 k-points, 4 steps) to 55 s (16 atoms, 180 k-points, 8 steps) on 16 vCPUs (Intel Xeon), summing to 2.0 min.", "r²SCAN single point, 5 runs (8 atoms, spin-polarised, light settings): from 21 s (432 k-points) to 42 s (420 k-points) on 4 vCPUs (Intel Xeon), summing to 2.7 min.", "r²SCAN single point, 12 runs (spin-polarised): from 11 s (16 atoms, 192 k-points, light settings) to 40 s (16 atoms, 6×6×6 k-mesh, light settings) on 16 vCPUs (Intel Xeon), summing to 4.2 min.", "r²SCAN single point with band energies (8 atoms, 864 k-points, bands at 360 k-points, spin-polarised): 61 s on 16 vCPUs (Intel Xeon).", "Together these used 2.2 vCPU-hours."]}}